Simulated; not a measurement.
{"formula": "FeWTe2", "space_group": "P3m1", "property": "relaxed structure and formation energy", "method": {"name": "r²SCAN+rVV10", "program": "our DFT code", "known_error": "On layered crystals in our tests, it missed measured formation enthalpies by 0.08 eV per atom and volumes by 1.9% on average. Its competing phases and elements may have used any of our builds. Put on one zero, their energies agreed within 0.13 meV per atom in nine of ten, but about one magnetic run in fifty ended in another state."}, "notes": ["A learned potential took the relaxation's first steps, and DFT finished it. No distortion of lower symmetry was looked for, except any that an order of spins or orbitals brings, so the crystal may be unstable against one.", "The values with spin–orbit coupling rest on a further run, with no atom moved and the spins started along c. All the others leave it out. In our tests on six compounds, our DFT code and VASP differed by 0.01 eV per atom on average in the coupling's effect on the formation energy.", "The hull is built from a list of measured and predicted phases of these elements, in the same method. Most of those were relaxed by a learned potential and then loosely by DFT, which in a few left the potential's cell as it was.", "In our tests the cohesive energies of 22 transition metals missed by 0.4 eV per atom on average, and a compound carries its elements' errors in proportion.", "A label such as Te1 counts that element's sites, in the structure's order.", "The formation energy is relative to ferromagnetic bcc Fe, bcc W and trigonal Te.", "Our list of phases has no other structure of this formula, so none was compared.", "r²SCAN+rVV10 can give a metal moments that are too large, or that the real one lacks, and can choose the wrong order."], "caution": "Some of these results are doubtful; see the notes after them.", "structure": {"cell": {"a": 3.907, "c": 6.921}, "sites": [["Fe", "1a", 0, 0, 0], ["W", "1b", "1/3", "2/3", 0.1142], ["Te", "1a", 0, 0, 0.3594], ["Te", "1c", "2/3", "1/3", 0.824]], "relaxed_in": "r²SCAN+rVV10", "before_relaxation": {"source": "a calculated one from the Alexandria database", "space_group": "P3m1", "cell": {"a": 3.947, "c": 7.131}, "sites": [["Fe", "1a", 0, 0, 0], ["W", "1b", "1/3", "2/3", 0.1122], ["Te", "1a", 0, 0, 0.3516], ["Te", "1c", "2/3", "1/3", 0.8288]]}}, "values": {"formation_energy_eV_per_atom": 0.076, "energy_above_hull_meV_per_atom": 170, "cohesive_energy_eV_per_atom": 4.51, "band_gap_eV": 0.0, "states_at_fermi_level_per_eV_per_atom": 0.011, "unenhanced_sommerfeld_coefficient_mJ_per_K2_per_mol_of_atoms": 0.03, "density_g_per_cm3": 8.98, "volume_Å3_per_atom": 22.88, "magnetic_order": "antiferromagnetic", "kind_of_order_is_decided_in_this_method": false, "net_moment_μB_per_formula_unit": 0.0, "formation_energy_with_spin_orbit_eV_per_atom": 0.097, "band_gap_with_spin_orbit_eV": 0.0, "states_at_fermi_level_with_spin_orbit_per_eV_per_atom": 0.006, "dimensions_of_bonding": 2, "is_polar": true, "nearest_neighbours_Å": {"Fe–W": 2.39, "Fe–Te": 2.49}, "neighbours": {"Fe": "3 W at 2.39 Å and 4 Te (1 at 2.49 and 3 at 2.56 Å) [FeTe₄ tetrahedron, angles 99 to 118°]", "W": "3 Fe at 2.39 Å and 6 Te (3 at 2.82 and 3 at 3.02 Å)", "Te1": "1 Fe at 2.49 Å and 3 W at 2.82 Å", "Te2": "3 Fe at 2.56 Å and 3 W at 3.02 Å"}, "shortest_distances_of_other_pairs_Å": {"Fe–Fe": 3.91, "W–W": 3.91}, "lowest_mixture_of_other_formulas": [{"formula": "FeTe", "space_group": "Cmme", "share_of_atoms": 0.5, "formation_energy_eV_per_atom": -0.103, "structure_is_from": "the Materials Project"}, {"formula": "WTe2", "space_group": "Pmn2_1", "share_of_atoms": 0.375, "formation_energy_eV_per_atom": -0.115, "structure_is_from": "the Materials Project"}, {"formula": "W", "share_of_atoms": 0.125}], "energy_above_that_mixture_meV_per_atom": 170}, "notes_on_the_results": {"notes": ["The states at the Fermi level are averaged over about 0.1 eV. The mesh of k-points doesn't resolve so few, so they and the Sommerfeld coefficient are only rough.", "Through its 4 Te, Fe shares faces with 3 W, and corners with 6 Fe (Fe–Te–Fe 99°) and 3 W. Through its 6 Te, W shares faces with 3 Fe, edges with 6 W, and corners with 3 Fe.", "The strongest bonds, judged by their lengths, form layers, and the shortest contact between those is Te–Te at 3.93 Å.", "The magnetic order is undecided, since the lowest states are too close to rank with confidence.", "Any gap is under 0.05 eV, as the valence and conduction bands touch or nearly do.", "With spin–orbit coupling any gap is at most 0.03 eV.", "Its bands, in r²SCAN+rVV10, touch or overlap only slightly, and that functional can close a real gap."]}, "run_times": {"relaxation_and_ground_state": ["The learned potential PET-OMat, first guess at the structure, which DFT may not use (4 atoms): 10 s on 4 vCPUs (AMD EPYC).", "Our DFT code, r²SCAN+rVV10 single point, 8 runs: from 8 s (4 atoms, 576 k-points) to 46 s (8 atoms, 225 k-points, spin-polarised, light settings) on 4 vCPUs, summing to 2.0 min.", "Our DFT code, r²SCAN+rVV10 single point, 2 runs (8 atoms, spin-polarised, light settings): 13 s (288 k-points) and 14 s (250 k-points) on 16 vCPUs (AMD EPYC).", "Our DFT code, r²SCAN+rVV10 relaxation, 3 runs (4 atoms): from 9 s (243 k-points, 6 steps) to 47 s (450 k-points, 8 steps) on 4 vCPUs, summing to 72 s.", "Our DFT code, r²SCAN+rVV10 relaxation, 7 runs (spin-polarised): from 12 s (8 atoms, 98 k-points, 9 steps) to 59 s (8 atoms, 180 k-points, 11 steps) on 16 vCPUs (AMD EPYC), summing to 2.8 min.", "Our DFT code, r²SCAN+rVV10 single point, 4 runs (4 atoms, spin-polarised, light settings): from 37 s (375 k-points) to 55 s (450 k-points) on 4 vCPUs, summing to 2.9 min.", "Our DFT code, r²SCAN+rVV10 single point with band energies, 3 runs (8 atoms, 216 k-points, spin-polarised): from 17 s (bands at 5 k-points) to 42 s (bands at 196 k-points) on 16 vCPUs (AMD EPYC), summing to 78 s.", "Our DFT code, r²SCAN+rVV10 single point with density of states (8 atoms, 108 k-points, 864-point k-mesh for the density of states, spin-polarised): 25 s on 16 vCPUs (AMD EPYC).", "Our DFT code, r²SCAN+rVV10+SOC single point with density of states (8 atoms, 108 k-points, 864-point k-mesh for the density of states): 3.3 min on 16 vCPUs (AMD EPYC).", "Our DFT code, r²SCAN+rVV10+SOC single point with band energies (8 atoms, 108 k-points, bands at 12 k-points): 21 s on 16 vCPUs (AMD EPYC).", "Together these used 2.7 vCPU-hours."]}}